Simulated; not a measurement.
{"formula": "Rb2CuGeCl5", "space_group": "Cmc2_1", "property": "refractive index and optical absorption", "method": {"name": "r²SCAN+rVV10 by independent particles, moved to HSE06's gap, without excitons, local fields, phonons or spin–orbit coupling", "program": "dft", "known_error": "In our tests on 54 crystals with direct gaps over 1.2 eV, it missed the refractive index measured below the gap by 3% on average, while Abbe numbers were about a quarter too high, and absorption near the edge was often only half the measured."}, "notes": ["The onsets share the error of HSE06's gap. In our tests on 80 compounds of Cu or Ag, HSE06 missed the measured gap by 0.35 eV on average, and was usually too narrow.", "The remaining notes are on the crystal's structure and ground state.", "r²SCAN binds monovalent Cu in halides too weakly against divalent Cu and the metal, by 0.3 to 0.5 eV for each Cu atom in our tests against measurement. So it makes the real CuCl, CuBr and CuI unstable, and halides with less Cu too stable.", "r²SCAN+rVV10 puts Cu's and Ag's filled d levels too high, so such a compound's gap is typically 1 to 2 eV too narrow, and can close."], "caution": "Some of these results are doubtful; see the notes after them.", "values": {"refractive_index_at_long_wavelengths": 1.83, "electronic_permittivity": 3.35, "refractive_index_at_589_nm": 1.87, "refractive_index_at_589_nm_by_polarisation": {"along a": 1.93, "along b": 1.83, "along c": 1.86}, "birefringence_at_long_wavelengths": 0.086, "birefringence_at_589_nm": 0.098, "abbe_number": 26, "onset_of_direct_absorption_at_1_per_μm_eV": 3.6, "onset_above_band_gap_eV": 0.74, "onset_of_direct_absorption_at_10_per_μm_eV": 4.9, "direct_absorption_at_589_nm_per_μm": 0, "efficiency_of_an_ideal_solar_cell_0.5_μm_thick_by_direct_absorption_percent": 0.9}, "structure": {"cell": {"a": 3.994, "b": 18.567, "c": 12.96}, "sites": [["Rb", "4a", 0, 0.1186, 0], ["Rb", "4a", 0, 0.1197, 0.3977], ["Cu", "4a", 0, 0.4705, 0.2112], ["Ge", "4a", 0, 0.2073, 0.6979], ["Cl", "4a", 0, 0.0345, 0.6315], ["Cl", "4a", 0, 0.2913, 0.0584], ["Cl", "4a", 0, 0.2904, 0.3384], ["Cl", "4a", 0, 0.3354, 0.6976], ["Cl", "4a", 0, 0.4881, 0.3816]], "relaxed_in": "r²SCAN+rVV10", "starting_structure": "a calculated one from the Alexandria database"}, "ground_state": {"method": "r²SCAN+rVV10", "program": "dft", "energy_above_hull_meV_per_atom": 59, "magnetic_order": "none"}, "notes_on_the_results": {"notes": ["Every transition is moved up by 1.28 eV, which makes the least direct gap 2.86 eV, as in HSE06. That is also its band gap.", "The transition across r²SCAN+rVV10's least direct gap, at Γ, is forbidden or nearly so: its Kane energy 2|p|²/m is under 0.01 eV. The first transition at that point whose mean Kane energy is 1 eV or more lies 2.08 eV higher.", "Direct absorption that is under 1 per μm, but can still matter in a thick piece, begins at the least direct gap of 2.86 eV.", "Some polarisation reaches 1 per μm at 3.57 eV, and at 4.02 eV all of them do, a spread of 0.45 eV. By axis, it is first reached at 3.57 eV along a, 4.02 eV along b and 3.64 eV along c.", "Up to 10 eV, the mean ε₂, smoothed by 0.1 eV, has 5 peaks, of which the lowest in energy and the most prominent are 0.27 at 3.9 eV, 1.9 at 5.1 eV, 4.1 at 6.3 eV and 4.2 at 7.9 eV.", "Sunlight (AM1.5G) offers 2.7 mA/cm² above the band gap of 2.86 eV, of which a film 500 nm thick on a mirror, with no reflection at its front, absorbs 0.4. With only the radiative loss of a perfect absorber with that gap, a film's efficiency would be 0.9%.", "Spin–orbit coupling, which is left out, narrows the band gap by 0.09 eV, and may move the onsets by as much."]}, "run_times": {"this_property": ["HSE06 single point with band energies (18 atoms, 20 k-points, bands at 2 k-points): 15 s on 16 vCPUs (AMD EPYC).", "r²SCAN+rVV10 single point with independent-particle optics (18 atoms, 40 k-points, 20-point k-mesh for the optics, 173 bands, k·p interpolation between the k-points): 3.5 min on 4 vCPUs (Intel Xeon).", "r²SCAN+rVV10 single point with independent-particle optics (18 atoms, 40 k-points, 1 k-point for the optics, 33 empty bands): 2.1 min on 4 vCPUs (Intel Xeon).", "Together these used 27 vCPU-minutes."]}}